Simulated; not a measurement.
{"formula": "Rb3KCu2P2", "space_group": "Pm", "property": "effective masses", "method": {"name": "r²SCAN+rVV10 without spin–orbit coupling or phonons, as the bare bands' conductivity masses, averaged over each edge's carriers at 300 K", "program": "The DFT code and BoltzTraP2 26.3.1", "known_error": "We have no test on bands as narrow as its holes', whose masses depend strongly on the functional, and whose real carriers often hop as small polarons, while in our tests the electrons' masses of 12 semiconductors were 8% off HSE06's."}, "notes": ["A carrier's mass is the harmonic mean over directions.", "The distance to the next band is the least at one k-point, among the states within 0.1 eV of the edge.", "A density-of-states mass gives the effective density of states at 300 K, and can lie under the conductivity mass where a band isn't parabolic.", "The remaining notes are on the crystal's structure and ground state.", "The gap in r²SCAN+rVV10 is typically 20 to 30% too narrow, by our tests."], "values": {"electron_mass_mₑ": 0.44, "electron_masses_by_direction_mₑ": {"along b": 0.27, "at 6° from a": 0.62, "at 6° from the normal to the ab plane": 0.71}, "electron_density_of_states_mass_mₑ": 0.47, "effective_density_of_conduction_states_at_300_K_per_cm3": 8.1e+18, "conduction_bottom_at": "Γ", "distance_to_the_next_conduction_band_eV": 0.36, "hole_mass_mₑ": 3.3, "hole_masses_by_direction_mₑ": {"at 9° from the normal to the bc plane": 2.7, "along b": 3.1, "at 9° from c": 4.5}, "hole_density_of_states_mass_mₑ": 2.9, "effective_density_of_valence_states_at_300_K_per_cm3": 1.3e+20, "valence_top_at": "Γ", "distance_to_the_next_valence_band_eV": 0.36}, "structure": {"cell": {"a": 6.143, "b": 5.835, "c": 6.492, "beta": 107.74}, "sites": [["Rb", "1a", 0, 0, 0], ["Rb", "1a", 0.3457, 0, 0.6717], ["Rb", "1b", 0.0758, 0.5, 0.3632], ["K", "1b", 0.7339, 0.5, 0.6878], ["Cu", "2c", 0.5391, 0.2488, 0.1859], ["P", "1a", 0.757, 0, 0.4182], ["P", "1b", 0.33, 0.5, 0.95]], "relaxed_in": "r²SCAN+rVV10", "starting_structure": "a calculated one from the Open Quantum Materials Database"}, "ground_state": {"method": "r²SCAN+rVV10", "program": "dft", "energy_above_hull_meV_per_atom": 3, "magnetic_order": "none"}, "run_times": {"this_property": ["r²SCAN+rVV10 single point with band energies (8 atoms, 40 k-points, bands at 75 k-points): 32 s on 4 vCPUs (Intel Xeon).", "r²SCAN+rVV10 single point with band energies, 4 runs (8 atoms, 40 k-points): from 10 s (bands at 320 k-points) to 15 s (bands at 260 k-points) on 16 vCPUs (Intel Xeon), summing to 47 s.", "BoltzTraP2, band interpolation and Boltzmann transport (8 atoms, 4 bands, 595 irreducible k-points): 9 s on 4 vCPUs (Intel Xeon).", "Together these used 15 vCPU-minutes."]}}